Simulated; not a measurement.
{"formula": "Ba2HfSnO6", "space_group": "Fm-3m", "property": "electronic permittivity and Born charges", "method": {"name": "HSE06 perturbation theory, with the ions held, on the structure from r²SCAN", "program": "dft", "known_error": "In our tests of HSE06 on 19 crystals without moments, the electronic permittivity was typically 2% from the measured one, and at worst 35% too low."}, "notes": ["The indices and the reflectance, at normal incidence, hold well below the gap and above the vibrations, and the polarisability is by Clausius and Mossotti's relation.", "Tensors have x along a and y in the plane of a and b, and a Born tensor is that of the atom at its site's listed position, with a row for each direction of the field.", "The structure's stability wasn't tested in HSE06.", "The values leave out spin–orbit coupling.", "The remaining notes are on the crystal's structure and ground state.", "The gap in r²SCAN is typically 20 to 30% too narrow, by our tests."], "values": {"electronic_permittivity": 4.03, "refractive_index": 2.01, "principal_refractive_indices": [2.008, 2.008, 2.008], "birefringence": 0.0, "reflectance_below_the_gap": 0.112, "electronic_polarisability_Å3_per_formula_unit": 17.2, "electronic_permittivity_tensor": [[4.03, 0, 0], [0, 4.03, 0], [0, 0, 4.03]], "born_charges_e": [{"site": "Ba", "mean": 2.75}, {"site": "Hf", "mean": 5.4}, {"site": "Sn", "mean": 4.65}, {"site": "O", "mean": -2.59, "tensor": [[-3.77, 0, 0], [0, -2.0, 0], [0, 0, -2.0]]}]}, "structure": {"cell": {"a": 8.304}, "sites": [["Ba", "8c", 0.25, 0.25, 0.25], ["Hf", "4a", 0, 0, 0], ["Sn", "4b", 0.5, 0.5, 0.5], ["O", "24e", 0.2505, 0, 0]], "relaxed_in": "r²SCAN", "starting_structure": "a calculated one from the Alexandria database"}, "ground_state": {"method": "r²SCAN", "program": "dft", "energy_above_hull_meV_per_atom": 0, "magnetic_order": "none"}, "run_times": {"this_property": ["HSE06 single point (10 atoms, 16 k-points): 6 s on 16 vCPUs (AMD EPYC).", "HSE06 DFPT permittivity and Born charges with their ground state (10 atoms, 16 k-points, further k-points of its own for the field's response): 25 s on 16 vCPUs (AMD EPYC).", "Together these used 8.3 vCPU-minutes."]}}